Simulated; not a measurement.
{"reaction": "[Mn(H₂O)₆]³⁺ + C₂H₆O₇P₂²⁻ ⇌ [Mn(C₂H₆O₇P₂)(H₂O)₄]⁺ + 2 H₂O", "what": "Binding of C₂H₆O₇P₂²⁻, to give Mn(III) with 1 × 1-hydroxyethane-1,1-diphosphonate, at a net charge of +1", "ligand": {"name": "1-hydroxyethane-1,1-diphosphonate", "as_a_neutral_molecule": "C₂H₈O₇P₂", "SMILES_without_its_movable_protons,_and_with_its_donors_numbered": "[O-:1]P([O-:2])(=[O:3])C(C)([O-:7])P([O-:4])([O-:5])=[O:6]"}, "about": "An equilibrium in water at 25 °C and infinite dilution, of the sort that decides what wet etches, cleans and polishes dissolve and keep in solution. A complex here has one central atom, and is given in its lowest form found, with whatever number of bound waters that has. Ions and ligands are crossed to fill series, so many of these species would really precipitate, polymerise or react further, or form too slowly to be seen, and none of that is considered.", "series": ["Binding of C₂H₆O₇P₂²⁻, to give M(III) with 1 × 1-hydroxyethane-1,1-diphosphonate, at a net charge of +1", "Binding of L, with a charge of −2, to give Mn(III) with 1 × L, at a net charge of +1", "Binding of C₂H₆O₇P₂²⁻, to give Mn(III) with n × 1-hydroxyethane-1,1-diphosphonate, at a net charge of +3 − 2n"], "method": {"solvent": "There are two models of the water, both inside a continuum. The fuller one gives each solute 12 explicit outer waters, beyond any that are bound to its centre. The other has no outer waters. The continuum has no hydrogen bonds, and hydrates small or highly charged ions too weakly, so without outer waters a reaction that neutralises charge is often too favourable by many powers of ten.", "structures": "The learned potential OrbMol-v2, with a cheap continuum and corrections from DFT, searched the number of bound waters, the donors, the protons' places, the shape and the conformation. The lowest forms were then relaxed in B3LYP-D4 by PySCF, in C-PCM water with SMD's radii, with def2-SVP on H to F, def2-TZVP on heavier atoms (less the main groups' f functions), and diffuse functions on N, chalcogens and halogens. They were ranked by their free energy in ωB97M-V, the main method, less 8 kJ/mol for each bound water, which is our estimate of its gain from outer waters. The lowest was given outer waters, as were any close second and any likely form with one or two more bound waters, which may last only among outer ones. The lowest of those was then taken, by that method and the potential's vibrations, or by DFT's own where those were in doubt. It's used in every method. The model with no outer waters uses the form from which that cluster was begun, which needn't be its own lowest. Except under its clusters, a species is described below as it is with no outer waters.", "outer_waters": "The learned potential searched about 250 arrangements of the outer waters on that form, and B3LYP-D4 relaxed the whole of the likeliest cluster in which the solute keeps its protons and ligands. Its vibrations are from one-sided differences of DFT's forces, less the potential's estimate of their anharmonic error. A solute X has the chemical potential of X(H₂O)₁₂, less that of (H₂O)₁₂ at a twelfth of the liquid's concentration. One minimum so stands for the liquid's many arrangements. Bound waters may come off as it relaxes, which leaves more than 12 outer ones, and those further ones are subtracted at water's own chemical potential. The solute's conformation isn't searched again among the waters, so it may keep an inner hydrogen bond that they would really open. A free ligand, or an ion with only water's ligands, usually has the mean of two or three independent searches. Any CCSD(T) value with outer waters is ωB97M-V's, plus what CCSD(T) changes in the reaction without them, in which each proton is for this counted as H₃O⁺ less H₂O. There is none if a species has another form among the waters.", "free_energies": "All methods share the terms for nuclear motion: a rigid rotor with B3LYP-D4's unscaled harmonic vibrations, from differences of its forces, with Grimme's free-rotor entropy for modes under about 100 cm⁻¹. Small imaginary wavenumbers, which waters' nearly free turns often give, count as real. The terms include the spin's multiplicity and the symmetry number, which for a complex and its clusters is that of its donors on the nearest ideal polyhedron, halved if it's chiral and its ligand isn't. A linear complex has the whole molecule's, if that is larger. Other forms, conformers and orbital degeneracy aren't counted. Solutes are at 1 mol/L, and water is the pure liquid.", "stand_ins": "So it searched again, with a closed-shell element standing in for the centre, for the forms of [Mn(C₂H₆O₇P₂)(H₂O)₄]⁺. DFT relaxed both results with the real element, and the second was taken if it was clearly lower or a new form.", "open_forms": "Where one of the free ligand's lowest forms was closed by a hydrogen bond from an acidic OH, its open conformers were searched too, and the lowest was also given outer waters, unless it lay far higher.", "energies": "Final energies are single points by PySCF, in the def2-TZVPD basis with density fitting, in SMD's continuum of water at 25 °C, with SMD18's radii for Br and I and at least 2 Å for each metal. Elements past Kr have def2's scalar-relativistic core potentials, and there is no other relativity, no spin–orbit coupling and no counterpoise correction. The second continuum is C-PCM, with 1.2 times the van der Waals radii (1.32 Å for H, and at least 2.4 Å for metals) and no surface tensions. The values in a vacuum are on the same structures. There most ions with two or more negative charges don't bind their last electrons, which only the basis holds in. Open shells are unrestricted. Several fillings of the centre's open shell were tried where its levels lie close.", "water": "With outer waters, a water molecule's chemical potential is the step from (H₂O)₁₂ to (H₂O)₁₃, by the means of about 16 searches of each. Without them, it's that of one molecule in the continuum, at 55.34 mol/L.", "properties": "Charges, spins and Wiberg's bond orders are of ωB97M-V's orbitals in SMD, in intrinsic atomic orbitals that are built on the free atoms' Hartree–Fock orbitals. The frontier levels are that calculation's too, where the lowest empty one is often a diffuse state, and the dipole is about the centre of mass.", "tests": "Of 464 species that were searched again with twice the starts, 13 came out over 14 kJ/mol lower with outer waters, which is 2.5 powers of ten in a constant, and 13 as much higher. The largest fall was 25 kJ/mol. Of 925 searches of outer waters on ions that had several, 1 ended over 25 kJ/mol above their middle one, or the lower of two. Such a stray is left out, but wouldn't be noticed in a complex with a ligand, which nearly always has only one. In 189 reactions with no outer waters, ωB97M-V/def2-QZVPPD was 2.9 kJ/mol from the main method on average (4.2% of their free energies' mean size). In 189 reactions with no outer waters, ωB97M-V by Psi4 was 0.9 kJ/mol from the main method on average (1.3% of their free energies' mean size).", "runs": "The runs below include those on rival forms, whose warnings needn't apply to the forms that are used."}, "results": [{"model": "with 12 outer waters", "equation": "[Mn(H₂O)₆]³⁺ + C₂H₆O₇P₂²⁻ ⇌ [Mn(C₂H₆O₇P₂)(H₂O)₄]⁺ + 2 H₂O", "known_error": "Against 553 binding constants that were measured, or follow from measured constants, ωB97M-V's values with 12 outer waters were 2.5 powers of ten off on average (50% of their mean size), with a mean error of +1.8. The other methods' average misses were: PBE0-D3(BJ) 3.3, r²SCAN-D4 2.9, CCSD(T) 2.5 (on 131). Between like-charged cases that differ only in the ion or the ligand, the 2741 changes were off by 67% of their measured mean size, and 92% of the 1754 of a power of ten or more had the right sign. Within one oxidation state, the 2708 changes were off by 67% of their measured mean size, and 92% of the 1736 of a power of ten or more had the right sign. The check of ωB97M-V, whose marks were 2 powers of ten, 50% and 85%, was missed. For the 172 with a ligand that we class, like this one, as binding by two donors, the mean error was +2.3, with a standard deviation of 1.8. For the 22 with this case's charges, the mean error was +1.6, with a standard deviation of 1.7. For the 4 with this ion, the mean error was −0.1. For the 5 with this ligand, the mean error was +2.5, with a standard deviation of 1.8.", "scatter": "Independent searches of one solute's outer waters scatter by about 6 kJ/mol, which here is a standard deviation of about 1.3 in the value.", "log₁₀ K of binding": {"ωB97M-V": 10.6, "PBE0-D3(BJ)": 12.3, "r²SCAN-D4": 10.7}, "agreement": "The 3 methods agree in sign, and span 1.7, or 16% of ωB97M-V's value. They share the structures and the model of the water, whose errors aren't in that spread."}, {"model": "with no outer waters", "equation": "[Mn(H₂O)₆]³⁺ + C₂H₆O₇P₂²⁻ ⇌ [Mn(C₂H₆O₇P₂)(H₂O)₄]⁺ + 2 H₂O", "known_error": "Against 553 binding constants that were measured, or follow from measured constants, ωB97M-V's values with no outer waters were 9.3 powers of ten off on average (185% of their mean size), with a mean error of +9.3. The other methods' average misses were: PBE0-D3(BJ) 10.0, r²SCAN-D4 10.1, LC-ωPBE-D3(BJ) 10.4, CCSD(T) 9.1 (on 188). Between like-charged cases that differ only in the ion or the ligand, the 2741 changes were off by 121% of their measured mean size, and 93% of the 1754 of a power of ten or more had the right sign. Within one oxidation state, the 2708 changes were off by 120% of their measured mean size, and 93% of the 1736 of a power of ten or more had the right sign. The check of ωB97M-V, whose marks were 2 powers of ten, 50% and 85%, was missed. For the 172 with a ligand that we class, like this one, as binding by two donors, the mean error was +9.8, with a standard deviation of 4.6. For the 22 with this case's charges, the mean error was +14.4, with a standard deviation of 6.3. For the 4 with this ion, the mean error was +18.1. For the 5 with this ligand, the mean error was +17.5, with a standard deviation of 4.3.", "log₁₀ K of binding": {"ωB97M-V": 29.6, "PBE0-D3(BJ)": 31.5, "r²SCAN-D4": 30.7, "LC-ωPBE-D3(BJ)": 31.2}, "agreement": "The 4 methods agree in sign, and span 1.9, or 6% of ωB97M-V's value. They share the structures and the model of the water, whose errors aren't in that spread.", "in_another_continuum": {"ωB97M-V in C-PCM": 45.0}}], "free_energy's_parts_kJ_per_mol": {"ωB97M-V energy in a vacuum": -2466.1, "ωB97M-V SMD solvation": 2306.1, "B3LYP-D4 nuclear motion, with spin and symmetry": -8.8, "total with no outer waters": -168.8, "ωB97M-V change to the model with outer waters": 108.2, "total with 12 outer waters": -60.6}, "species": [{"species": "[Mn(H₂O)₆]³⁺", "spin": "quintet", "spins_tried": ["quintet"], "ωB97M-V_⟨S²⟩": 6.028, "coordination_number": 6, "shape": "octahedral", "bonds_to_the_centre": [{"donor": "H₂O", "B3LYP-D4_lengths_Å": [1.959, 1.96, 1.96, 1.968, 2.158, 2.159], "ωB97M-V_bond_orders": [0.37, 0.37, 0.37, 0.36, 0.2, 0.19]}], "ωB97M-V_charges_e": {"Mn": 1.8, "H₂O, on average": 0.2}, "ωB97M-V_spin_on_the_centre": 3.86, "most_positive_proton": {"on": "O", "ωB97M-V_charge_e": 0.467, "B3LYP-D4_bond_length_Å": 0.977}, "ωB97M-V_levels_eV": {"highest filled": -11.719, "lowest empty": -2.936}, "ωB97M-V_dipole_D": 3.14, "ωB97M-V_SMD_solvation_energy_kJ_per_mol": -1987.3, "B3LYP-D4_zero_point_energy_kJ_per_mol": 394.2, "symmetry_number": 24, "searched": {"relaxations by the learned potential": 264, "constitutions ranked by DFT": 7, "forms that DFT began to relax": 6}, "its_clusters_with_outer_waters": [{"hydrogen_bonds_given_to_the_outer_waters": 12, "hydrogen_bonds_taken_from_them": 2, "ωB97M-V_charge_on_them_e": 1.04, "B3LYP-D4_bonds_to_the_centre_Å": {"H₂O": [1.926, 1.937, 1.943, 1.98, 2.192, 2.28]}, "ωB97M-V_chemical_potential_less_that_with_no_outer_waters_kJ_per_mol": -107.9}, {"hydrogen_bonds_given_to_the_outer_waters": 11, "hydrogen_bonds_taken_from_them": 2, "ωB97M-V_charge_on_them_e": 0.99, "B3LYP-D4_bonds_to_the_centre_Å": {"H₂O": [1.933, 1.938, 1.944, 1.977, 2.217, 2.255]}, "ωB97M-V_chemical_potential_less_that_with_no_outer_waters_kJ_per_mol": -108.4}, {"hydrogen_bonds_given_to_the_outer_waters": 12, "hydrogen_bonds_taken_from_them": 1, "ωB97M-V_charge_on_them_e": 1.03, "B3LYP-D4_bonds_to_the_centre_Å": {"H₂O": [1.927, 1.945, 1.957, 1.99, 2.166, 2.262]}, "ωB97M-V_chemical_potential_less_that_with_no_outer_waters_kJ_per_mol": -102.8}]}, {"species": "C₂H₆O₇P₂²⁻", "spin": "singlet", "the_ligands'_movable_protons_are_on": {"phosphoryl O": 2, "alcohol O": 1}, "most_positive_proton": {"on": "O", "ωB97M-V_charge_e": 0.421, "B3LYP-D4_bond_length_Å": 0.972}, "ωB97M-V_most_negative_donor's_charge_e": -1.14, "ωB97M-V_levels_eV": {"highest filled": -9.209, "lowest empty": 0.97}, "ωB97M-V_dipole_D": 12.96, "ωB97M-V_SMD_solvation_energy_kJ_per_mol": -886.7, "B3LYP-D4_zero_point_energy_kJ_per_mol": 276.3, "symmetry_number": 1, "searched": {"relaxations by the learned potential": 528, "constitutions ranked by DFT": 3, "forms that DFT began to relax": 5}, "other_forms": [{"form": "C₂H₆O₇P₂²⁻", "spin": "singlet", "the_ligands'_movable_protons_are_on": {"phosphoryl O": 2, "alcohol O": 1}, "conformation": "closed by a hydrogen bond from an acidic OH to another of its oxygens", "free_energy_above_it_with_no_outer_waters_kJ_per_mol": {"ωB97M-V": -16.5, "PBE0-D3(BJ)": -21.4, "r²SCAN-D4": -20.1, "LC-ωPBE-D3(BJ)": -18.7}}], "forms_compared_with_outer_waters": {"about": "Each is from its own search, and as DFT left it. Their free energies are by ωB97M-V and the learned potential's vibrations, and are unsure by about 10 kJ/mol. ", "forms": [{"form": "C₂H₆O₇P₂²⁻", "spin": "singlet", "the_ligands'_movable_protons_are_on": {"phosphoryl O": 2, "alcohol O": 1}, "free_energy_kJ_per_mol": 0}, {"form": "C₂H₆O₇P₂²⁻", "spin": "singlet", "the_ligands'_movable_protons_are_on": {"phosphoryl O": 2, "alcohol O": 1}, "conformation": "closed by a hydrogen bond from an acidic OH to another of its oxygens", "free_energy_kJ_per_mol": 5}]}, "its_clusters_with_outer_waters": [{"hydrogen_bonds_given_to_the_outer_waters": 3, "hydrogen_bonds_taken_from_them": 12, "ωB97M-V_charge_on_them_e": -0.51, "ωB97M-V_chemical_potential_less_that_with_no_outer_waters_kJ_per_mol": -48.8}, {"hydrogen_bonds_given_to_the_outer_waters": 3, "hydrogen_bonds_taken_from_them": 10, "ωB97M-V_charge_on_them_e": -0.44, "ωB97M-V_chemical_potential_less_that_with_no_outer_waters_kJ_per_mol": -50.6}, {"hydrogen_bonds_given_to_the_outer_waters": 2, "hydrogen_bonds_taken_from_them": 11, "ωB97M-V_charge_on_them_e": -0.51, "ωB97M-V_chemical_potential_less_that_with_no_outer_waters_kJ_per_mol": -40.6}]}, {"species": "[Mn(C₂H₆O₇P₂)(H₂O)₄]⁺", "spin": "quintet", "spins_tried": ["quintet"], "ωB97M-V_⟨S²⟩": 6.032, "coordination_number": 6, "shape": "octahedral", "opposite_each_other": ["H₂O and H₂O", "H₂O and phosphoryl O of C₂H₆O₇P₂", "H₂O and phosphoryl O of C₂H₆O₇P₂"], "bonds_to_the_centre": [{"donor": "phosphoryl O of C₂H₆O₇P₂", "B3LYP-D4_lengths_Å": [1.865, 1.874], "ωB97M-V_bond_orders": [0.52, 0.51]}, {"donor": "H₂O", "B3LYP-D4_lengths_Å": [2.006, 2.023, 2.223, 2.227], "ωB97M-V_bond_orders": [0.3, 0.28, 0.16, 0.17]}], "ωB97M-V_charges_e": {"Mn": 1.73, "C₂H₆O₇P₂": -1.24, "H₂O, on average": 0.13}, "ωB97M-V_spin_on_the_centre": 3.83, "the_ligands'_movable_protons_are_on": {"phosphoryl O": 2, "alcohol O": 1}, "most_positive_proton": {"on": "O", "ωB97M-V_charge_e": 0.456, "B3LYP-D4_bond_length_Å": 0.974}, "ωB97M-V_levels_eV": {"highest filled": -10.243, "lowest empty": -1.869}, "ωB97M-V_dipole_D": 26.95, "ωB97M-V_SMD_solvation_energy_kJ_per_mol": -506.2, "B3LYP-D4_zero_point_energy_kJ_per_mol": 546.5, "symmetry_number": 2, "searched": {"relaxations by the learned potential": 616, "constitutions ranked by DFT": 64, "forms that DFT began to relax": 17}, "other_forms": [{"form": "[Mn(C₂H₇O₇P₂)(OH)(H₂O)₃]⁺", "spin": "quintet", "shape": "octahedral", "donors": {"phosphoryl O of C₂H₇O₇P₂": 2, "H₂O": 3, "OH": 1}, "the_ligands'_movable_protons_are_on": {"phosphoryl O": 3, "alcohol O": 1}, "free_energy_above_it_with_no_outer_waters_kJ_per_mol": {"ωB97M-V": 4.5, "PBE0-D3(BJ)": 5.6, "r²SCAN-D4": 3.7, "LC-ωPBE-D3(BJ)": 5.4}}], "B3LYP-D4_harmonic_wavenumbers_cm⁻¹": "78i 52i 41 66 102 109 112 126 132 147 156 171 188 190 198 207 212 222 239 247 256 263 270 284 294 304 313 331 353 357 382 388 405 410 427 444 466 488 503 516 522 542 550 574 602 652 707 728 785 836 874 884 928 934 982 1012 1087 1113 1119 1136 1204 1234 1315 1386 1436 1444 1568 1571 1571 1614 3044 3131 3155 3404 3458 3704 3708 3723 3746 3748 3780 3781 3798 3827", "B3LYP-D4_atoms_Å": "Mn 0.000 0.000 0.000; O -0.014 0.308 -1.839; P 0.837 -0.015 -3.098; O 0.921 1.096 -4.070; O 0.221 -1.311 -3.784; C 2.476 -0.582 -2.449; C 3.386 -1.061 -3.580; O 3.038 0.546 -1.768; P 2.107 -1.943 -1.251; O 1.369 -1.279 -0.061; O 3.484 -2.480 -0.673; O 1.383 -3.039 -1.947; H 2.963 -1.937 -4.089; H 3.524 -0.254 -4.314; H 4.368 -1.338 -3.168; O -0.066 -0.307 1.981; O -1.449 1.392 0.236; O 1.477 1.652 0.221; O -1.625 -1.503 -0.199; H 0.384 -2.135 -3.260; H 3.977 0.380 -1.582; H 3.950 -1.882 -0.060; H -0.237 0.466 2.549; H 0.709 -0.767 2.353; H -1.130 2.303 0.372; H -2.109 1.222 0.932; H 1.907 1.701 1.090; H 2.183 1.391 -0.416; H -2.187 -1.652 0.579; H -2.235 -1.361 -0.941", "forms_compared_with_outer_waters": {"about": "Each is from its own search, and as DFT left it. Their free energies are by ωB97M-V and the learned potential's vibrations, and are unsure by about 10 kJ/mol. ", "forms": [{"form": "[Mn(C₂H₆O₇P₂)(H₂O)₄]⁺", "spin": "quintet", "shape": "octahedral", "donors": {"phosphoryl O of C₂H₆O₇P₂": 2, "H₂O": 4}, "the_ligands'_movable_protons_are_on": {"phosphoryl O": 2, "alcohol O": 1}, "free_energy_kJ_per_mol": 0}, {"form": "[Mn(C₂H₇O₇P₂)(OH)(H₂O)₃]⁺", "spin": "quintet", "shape": "octahedral", "donors": {"phosphoryl O of C₂H₇O₇P₂": 2, "H₂O": 3, "OH": 1}, "the_ligands'_movable_protons_are_on": {"phosphoryl O": 3, "alcohol O": 1}, "free_energy_kJ_per_mol": 42}]}, "its_clusters_with_outer_waters": [{"hydrogen_bonds_given_to_the_outer_waters": 9, "hydrogen_bonds_taken_from_them": 6, "ωB97M-V_charge_on_them_e": 0.54, "B3LYP-D4_bonds_to_the_centre_Å": {"phosphoryl O of C₂H₆O₇P₂": [1.861, 1.909], "H₂O": [1.963, 1.995, 2.244, 2.286]}, "ωB97M-V_chemical_potential_less_that_with_no_outer_waters_kJ_per_mol": -63.0}], "the_first_cluster's_B3LYP-D4_atoms_Å": "Mn 0.000 0.000 0.000; O 0.053 0.438 -1.858; P 0.865 -0.050 -3.087; O 0.864 0.945 -4.192; O 0.252 -1.428 -3.600; C 2.560 -0.474 -2.459; C 3.478 -0.913 -3.603; O 3.093 0.643 -1.755; P 2.316 -1.820 -1.225; O 1.371 -1.250 -0.146; O 3.681 -2.087 -0.517; O 1.750 -3.013 -1.939; H 3.060 -1.771 -4.146; H 3.609 -0.081 -4.310; H 4.463 -1.193 -3.202; O -0.169 -0.525 1.917; O -1.283 1.439 0.371; O 1.624 1.581 0.304; O -1.628 -1.492 -0.395; H 0.583 -2.211 -3.086; H 3.302 1.409 -2.366; H 3.657 -1.969 0.527; H 0.108 0.125 2.622; H 0.276 -1.407 2.114; H -1.061 2.303 -0.064; H -2.273 1.269 0.361; H 2.148 1.404 1.124; H 2.228 1.324 -0.439; H -2.185 -1.574 0.411; H -2.255 -1.166 -1.097; O -2.904 -1.251 2.049; H -2.007 -0.996 2.346; H -3.230 -1.910 2.681; O 3.505 -1.857 1.991; H 3.363 -0.905 2.214; H 2.631 -2.284 2.149; O -2.162 1.871 -2.868; H -1.346 1.541 -2.439; H -2.453 2.610 -2.314; O -3.838 0.805 0.532; H -3.711 0.088 1.197; H -4.449 1.444 0.930; O 0.916 -2.909 2.237; H 0.547 -3.358 1.428; H 0.630 -3.441 2.995; O 0.971 3.581 -3.330; H 0.600 3.594 -2.422; H 0.799 2.670 -3.660; O 3.590 2.827 -3.187; H 4.138 3.441 -2.676; H 2.684 3.234 -3.210; O 3.005 0.819 2.530; H 2.270 0.938 3.174; H 3.740 1.356 2.863; O -0.192 -3.923 -0.065; H 0.514 -3.804 -0.736; H -0.783 -3.160 -0.243; O 0.002 3.548 -0.669; H -0.044 4.413 -0.234; H 0.746 3.066 -0.236; O -3.521 -0.393 -1.992; H -3.090 0.385 -2.418; H -3.893 -0.008 -1.172; O 0.622 1.096 3.876; H 0.456 0.733 4.761; H 0.258 1.996 3.892"}], "run_times": ["a search by a learned potential (OrbMol-v2, with a cheap continuum), with single points by B3LYP-D4 in C-PCM water in PySCF, 2 runs (3 to 22 atoms): 18 to 271 s each on 8 vCPUs (AMD EPYC).", "relaxation of the likeliest forms by B3LYP-D4 in C-PCM water, in PySCF, 3 runs (17 to 22 atoms): 205 to 941 s each on 8 vCPUs (AMD EPYC).", "a search by a learned potential (OrbMol-v2, with a cheap continuum), with single points and forces by B3LYP-D4 in C-PCM water in PySCF (22 atoms): 179 s on 8 vCPUs (Intel Xeon).", "relaxation of the likeliest forms by B3LYP-D4 in C-PCM water, in PySCF (3 atoms): 17 s on 4 vCPUs (AMD EPYC).", "vibrations by B3LYP-D4 in C-PCM water, in PySCF (3 atoms): 5 s on 4 vCPUs (AMD EPYC).", "def2-TZVPD single points in PySCF, in four functionals in SMD water, and in ωB97M-V also in C-PCM and a vacuum, 9 runs (3 to 19 atoms): 11 to 633 s each on 4 vCPUs (AMD EPYC, Intel Xeon).", "vibrations by B3LYP-D4 in C-PCM water, in PySCF, 3 runs (17 to 19 atoms): 278 to 348 s each on 16 vCPUs (AMD EPYC).", "a search of outer waters by a learned potential (OrbMol-v2, with a cheap continuum), 11 runs (53 to 66 atoms): 618 to 1,637 s each on 32 vCPUs (AMD EPYC, Intel Xeon).", "relaxation with outer waters by B3LYP-D4 in C-PCM water, in PySCF, 9 runs (53 to 55 atoms): 677 to 1,436 s each on 16 vCPUs (AMD EPYC, Intel Xeon).", "vibrations with outer waters by B3LYP-D4 in C-PCM water, in PySCF, 22 runs (53 to 66 atoms): 1,580 to 7,115 s each on 32 vCPUs (AMD EPYC, Intel Xeon).", "def2-TZVPD single points in PySCF, in three functionals in SMD water, 3 runs (55 atoms): 1,295 to 1,653 s each on 16 vCPUs (AMD EPYC).", "a search by a learned potential (OrbMol-v2, with a cheap continuum), with single points by B3LYP-D4 in C-PCM water in PySCF (17 atoms): 123 s on 16 vCPUs (AMD EPYC).", "a search by a learned potential (OrbMol-v2, with a cheap continuum), with single points and forces by B3LYP-D4 in C-PCM water in PySCF, 2 runs (17 to 33 atoms): 117 to 1,614 s each on 16 vCPUs (AMD EPYC, Intel Xeon).", "def2-TZVPD single points in PySCF, in three functionals in SMD water, 6 runs (53 atoms): 619 to 843 s each on 32 vCPUs (AMD EPYC, Intel Xeon).", "relaxation of the likeliest forms by B3LYP-D4 in C-PCM water, in PySCF, 2 runs (33 atoms): 2,804 to 3,301 s each on 16 vCPUs (AMD EPYC).", "a search by a learned potential (OrbMol-v2, with a cheap continuum and a closed-shell stand-in for the centre), with single points and forces by B3LYP-D4 in C-PCM water in PySCF (33 atoms): 2,897 s on 16 vCPUs (AMD EPYC).", "def2-TZVPD single points in PySCF, in four functionals in SMD water, and in ωB97M-V also in C-PCM and a vacuum, 5 runs (30 to 33 atoms): 1,850 to 2,224 s each on 8 vCPUs (AMD EPYC, Intel Xeon).", "vibrations by B3LYP-D4 in C-PCM water, in PySCF, 2 runs (30 atoms): 1,612 to 1,713 s each on 32 vCPUs (AMD EPYC).", "relaxation with outer waters by B3LYP-D4 in C-PCM water, in PySCF, 2 runs (66 atoms): 2,742 to 4,130 s each on 32 vCPUs (AMD EPYC).", "def2-TZVPD single points in PySCF, in three functionals in SMD water, 2 runs (66 atoms): 1,527 to 1,680 s each on 60 vCPUs (AMD EPYC, Intel Xeon)."]}